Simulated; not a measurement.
{"formula": "Nb3VRu4", "space_group": "P4/mmm", "property": "Mössbauer parameters", "of": {"nucleus": "99Ru"}, "method": {"name": "r²SCAN", "program": "dft", "known_error": "In our tests its isomer shifts missed 11 measured ones by 0.06 mm/s on average, of a range of 1.9."}, "notes": ["The parameters are for atoms at rest. Velocities are for the γ ray of 89.4 keV. The coupling is eQVzz, for the excited level's tabulated quadrupole moment Q of +231 mb (Stone, IAEA, INDC(NDS)-0833, 2021). A site's number counts its element's sites in the structure's order.", "The isomer shift is against Ru metal, from the density at the nucleus by a straight line that is fitted to the measured shifts of 11 sites. Four of those are complex ions, which we calculated in salts of our own choice. We haven't compared this nucleus's calculated couplings with measured ones."], "structure": {"cell": {"a": 2.995, "c": 13.566}, "sites": [["Nb", "1a", 0, 0, 0], ["Nb", "2g", 0, 0, 0.2564], ["V", "1b", 0, 0, 0.5], ["Ru", "2h", 0.5, 0.5, 0.1191], ["Ru", "2h", 0.5, 0.5, 0.3945]], "relaxed_in": "r²SCAN", "starting_structure": "a calculated one from the Alexandria database"}, "values": {"sites": {"Ru1": {"isomer_shift_mm_per_s": 0.07, "quadrupole_coupling_mm_per_s": 0.31, "Vzz_1e21_V_per_m2": 4.02, "asymmetry": 0, "Vzz_axis": "along c"}, "Ru2": {"isomer_shift_mm_per_s": 0.06, "quadrupole_coupling_mm_per_s": -0.29, "Vzz_1e21_V_per_m2": -3.74, "asymmetry": 0, "Vzz_axis": "along c (towards a neighbouring Ru)"}}, "mean_isomer_shift_mm_per_s": 0.06}, "ground_state": {"method": "r²SCAN", "program": "dft", "energy_above_hull_meV_per_atom": 58, "magnetic_order": "none"}, "notes_on_the_results": {"notes": ["At Ru1, a coarser mesh of k-points changes the quadrupole coupling by 0.02 mm/s.", "At Ru2, a coarser mesh of k-points changes the quadrupole coupling by 0.02 mm/s.", "By Löwdin's projections, Ru1's d orbitals hold 7.31 electrons, and dxy + dx²−y² − (dxz + dyz)/2 − dz² is −0.04, with z along the axis of Vzz; Ru2's d orbitals hold 7.31 electrons, and dxy + dx²−y² − (dxz + dyz)/2 − dz² is −0.06, with z along the axis of Vzz. These counts move charge from anions to cations, so they compare only between sites with like neighbours, and to about 0.03 electron. A positive imbalance makes Vzz more positive, but uneven p orbitals, which aren't counted, often outweigh it."]}, "run_times": {"this_property": ["r²SCAN single point with electric field gradients (8 atoms, 3,136 k-points): 23 s on 16 vCPUs (AMD EPYC).", "r²SCAN single point with electric field gradients (8 atoms, 1,536 k-points): 34 s on 4 vCPUs (AMD EPYC).", "r²SCAN single point (8 atoms, 864 k-points): 27 s on 4 vCPUs (AMD EPYC).", "Together these used 10 vCPU-minutes."]}}